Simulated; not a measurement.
{"formula": "ZnBeSe2", "space_group": "Pna2_1", "property": "phonon spectrum", "method": {"name": "harmonic phonons by finite displacements in r²SCAN", "program": "The DFT code for the forces and phonopy 4.13 for the interpolation, with our own scripts for the force constants and sums", "known_error": "In our tests of r²SCAN on insulators without moments, the highest optical frequency at Γ, without any longitudinal shift, was typically 1.3% from the measured one (91 crystals) and the entropy at 298 K 1.2% (62), with nine in ten within about 6 and 4%, but one soft polar mode was 30% too low."}, "notes": ["The force constants are from frozen waves at 8 distinct wavevectors, on a superlattice that is at least 12 Å across.", "The LO–TO splitting is from Born charges and ε∞ found by perturbation theory with r²SCAN.", "The optical frequencies at Γ are without the shift of the longitudinal modes.", "The sums over the modes are given whether or not the crystal survives to each temperature, and leave out anharmonicity and thermal expansion.", "An instability between the calculated wavevectors could be missed, as could a weak one to a uniform strain.", "The Debye temperature is that of a Debye spectrum with the same mean frequency, and can lie far from the usual one, which rests on the sound waves.", "The dispersion's lines are in the reciprocal axes of the conventional cell, and run from Γ up to the wave that doubles the primitive cell. A point with * is interpolated, which is least sure for the lowest branches, and can make a real mode imaginary. At ζ = 0 the longitudinal modes have their shift for that direction.", "Wavevectors q are in the reciprocal axes of the conventional cell.", "The remaining notes are on the crystal's structure and ground state.", "The gap in r²SCAN is typically 20 to 30% too narrow, by our tests."], "structure": {"cell": {"a": 6.584, "b": 7.651, "c": 6.283}, "sites": [["Zn", "4a", 0.0872, 0.1239, 0], ["Be", "4a", 0.0776, 0.6255, 0.0015], ["Se", "4a", 0.0683, 0.6108, 0.6435], ["Se", "4a", 0.0976, 0.1392, 0.6108]], "relaxed_in": "r²SCAN", "starting_structure": "a calculated one from the Alexandria database"}, "values": {"has_imaginary_modes": false, "highest_frequency_cm-1": 528, "optical_frequencies_at_gamma_cm-1": [70, 70, 71, 89, 89, 98, 98, 111, 111, 121, 130, 132, 141, 150, 158, 159, 182, 184, 186, 199, 203, 208, 209, 211, 212, 214, 218, 219, 221, 222, 226, 226, 228, 445, 446, 453, 455, 458, 468, 475, 479, 483, 500, 505, 511], "highest_longitudinal_frequency_at_gamma_cm-1": 528, "frequencies_at_zone_boundary_cm-1": {"q = (0, 1/2, 0)": [55, 55, 59, 59, 86, 86, 96, 96, 103, 103, 109, 109, 128, 128, 133, 133, 144, 144, 170, 170, 185, 185, 191, 191, 209, 209, 212, 212, 220, 220, 223, 223, 228, 228, 231, 231, 448, 448, 454, 454, 455, 455, 479, 479, 484, 484, 523, 523], "q = (1/2, 0, 0)": [56, 56, 62, 62, 73, 73, 86, 86, 95, 95, 102, 102, 129, 129, 137, 137, 139, 139, 177, 177, 191, 191, 195, 195, 209, 209, 210, 210, 217, 217, 222, 222, 225, 225, 229, 229, 443, 443, 459, 459, 468, 468, 483, 483, 491, 491, 525, 525], "q = (0, 0, 1/2)": [57, 57, 57, 57, 80, 80, 81, 81, 97, 97, 102, 102, 128, 128, 130, 130, 143, 143, 185, 185, 188, 188, 201, 201, 210, 210, 211, 211, 217, 217, 217, 217, 225, 225, 230, 230, 445, 445, 448, 448, 474, 474, 496, 496, 506, 506, 519, 519], "q = (1/2, 0, 1/2)": [73, 73, 73, 73, 86, 86, 86, 86, 94, 94, 94, 94, 121, 121, 121, 121, 161, 161, 161, 161, 200, 200, 200, 200, 212, 212, 212, 212, 215, 215, 215, 215, 226, 226, 226, 226, 440, 440, 440, 440, 489, 489, 489, 489, 519, 519, 519, 519], "q = (0, 1/2, 1/2)": [74, 74, 78, 78, 83, 83, 90, 90, 97, 97, 106, 106, 127, 127, 139, 139, 150, 150, 155, 155, 186, 186, 201, 201, 209, 209, 214, 214, 218, 218, 220, 220, 225, 225, 232, 232, 443, 443, 446, 446, 473, 473, 486, 486, 498, 498, 521, 521], "q = (1/2, 1/2, 0)": [75, 75, 75, 75, 78, 78, 83, 83, 101, 101, 108, 108, 137, 137, 139, 139, 150, 150, 151, 151, 181, 181, 195, 195, 208, 208, 209, 209, 220, 220, 225, 225, 225, 225, 229, 229, 442, 442, 454, 454, 469, 469, 476, 476, 488, 488, 522, 522], "q = (1/2, 1/2, 1/2)": [77, 77, 80, 80, 87, 87, 94, 94, 102, 102, 103, 103, 121, 121, 125, 125, 169, 169, 171, 171, 178, 178, 179, 179, 212, 212, 212, 212, 218, 218, 220, 220, 228, 228, 230, 230, 436, 436, 445, 445, 479, 479, 487, 487, 508, 508, 523, 523]}, "dispersion_cm-1": {"(ζ, 0, 0)": {"ζ = 0": [0, 0, 0, 70, 70, 71, 89, 89, 98, 99, 111, 111, 121, 130, 136, 141, 150, 159, 159, 182, 184, 186, 199, 203, 208, 209, 211, 213, 214, 219, 221, 222, 223, 226, 228, 233, 445, 453, 455, 458, 463, 468, 475, 479, 496, 500, 505, 523], "ζ = 1/4*": [32, 33, 62, 68, 75, 78, 85, 85, 89, 100, 101, 106, 115, 125, 133, 139, 148, 163, 170, 173, 187, 191, 198, 198, 208, 210, 211, 211, 213, 220, 220, 224, 225, 226, 228, 231, 441, 449, 457, 457, 465, 470, 480, 482, 492, 494, 516, 525], "ζ = 1/2": [56, 56, 62, 62, 73, 73, 86, 86, 95, 95, 102, 102, 129, 129, 137, 137, 139, 139, 177, 177, 191, 191, 195, 195, 209, 209, 210, 210, 217, 217, 222, 222, 225, 225, 229, 229, 443, 443, 459, 459, 468, 468, 483, 483, 491, 491, 525, 525]}, "(0, ζ, 0)": {"ζ = 0": [0, 0, 0, 70, 70, 71, 89, 89, 98, 99, 111, 111, 121, 130, 132, 141, 153, 158, 159, 182, 184, 186, 200, 203, 208, 211, 212, 214, 218, 219, 221, 222, 223, 226, 226, 230, 446, 446, 453, 455, 458, 468, 475, 483, 486, 505, 511, 528], "ζ = 1/4*": [29, 31, 54, 73, 75, 84, 87, 90, 96, 98, 110, 111, 126, 127, 137, 141, 142, 148, 173, 175, 177, 188, 196, 197, 210, 210, 212, 213, 216, 221, 222, 224, 226, 226, 227, 231, 446, 447, 452, 454, 456, 464, 476, 481, 484, 495, 516, 527], "ζ = 1/2": [55, 55, 59, 59, 86, 86, 96, 96, 103, 103, 109, 109, 128, 128, 133, 133, 144, 144, 170, 170, 185, 185, 191, 191, 209, 209, 212, 212, 220, 220, 223, 223, 228, 228, 231, 231, 448, 448, 454, 454, 455, 455, 479, 479, 484, 484, 523, 523]}, "(0, 0, ζ)": {"ζ = 0": [0, 0, 0, 70, 70, 71, 89, 89, 98, 98, 111, 111, 121, 130, 132, 146, 150, 158, 159, 182, 184, 186, 199, 203, 209, 209, 211, 212, 215, 218, 221, 222, 226, 226, 228, 231, 445, 446, 454, 458, 461, 468, 479, 483, 500, 505, 511, 512], "ζ = 1/4*": [33, 33, 67, 68, 71, 75, 82, 87, 91, 95, 105, 106, 120, 128, 132, 135, 139, 169, 171, 187, 188, 190, 190, 198, 210, 211, 211, 211, 216, 218, 221, 223, 224, 226, 229, 230, 445, 446, 449, 452, 465, 480, 485, 486, 504, 506, 515, 515], "ζ = 1/2": [57, 57, 57, 57, 80, 80, 81, 81, 97, 97, 102, 102, 128, 128, 130, 130, 143, 143, 185, 185, 188, 188, 201, 201, 210, 210, 211, 211, 217, 217, 217, 217, 225, 225, 230, 230, 445, 445, 448, 448, 474, 474, 496, 496, 506, 506, 519, 519]}}, "density_of_states": {"bin_width_cm-1": 40, "percent_of_modes": [1, 9, 16, 12, 13, 25, 0, 0, 0, 0, 1, 12, 10, 2]}, "mean_frequency_cm-1": 235, "mean_frequency_by_element_cm-1": {"Zn": 151, "Be": 458, "Se": 166}, "debye_temperature_of_the_mean_frequency_K": 451, "widest_gap_cm-1": 203, "branch_groups": [{"branches": 36, "range_cm-1": [0, 233], "kinetic_energy_percent": {"Se": 65, "Zn": 33}}, {"branches": 12, "range_cm-1": [436, 528], "kinetic_energy_percent": {"Be": 94}}], "zero_point_energy_meV_per_atom": 43.7, "vibrational_free_energy_meV_per_atom": {"50 K": 43, "100 K": 40, "200 K": 25, "298 K": -1, "600 K": -118, "1000 K": -332}, "vibrational_entropy_J_per_K_mol_atoms": {"50 K": 2.8, "100 K": 9.2, "200 K": 20.4, "298 K": 28.6, "600 K": 44.8, "1000 K": 57.3}, "isochoric_heat_capacity_J_per_K_mol_atoms": {"50 K": 5.9, "100 K": 12.8, "200 K": 19.2, "298 K": 21.8, "600 K": 24.1, "1000 K": 24.6}, "isochoric_specific_heat_at_298_K_J_per_g_K": 0.376, "mean_on_site_force_constant_N_per_m": {"Zn": 105, "Be": 115, "Se": 154}, "rms_displacement_along_one_axis_at_298_K_Å": {"Zn": 0.101, "Be": 0.097, "Se": 0.083}, "rms_displacement_along_one_axis_at_0_K_Å": {"Zn": 0.047, "Be": 0.069, "Se": 0.04}, "rms_displacement_by_axis_at_298_K_Å": {"Zn": {"a": 0.102, "b": 0.1, "c": 0.1}, "Be": {"a": 0.098, "b": 0.098, "c": 0.097}, "Se": {"a": 0.084, "b": 0.084, "c": 0.082}}}, "ground_state": {"method": "r²SCAN", "program": "dft", "energy_above_hull_meV_per_atom": 13, "magnetic_order": "none"}, "notes_on_the_results": {"notes": ["The zone's boundary is listed only where a wave doubles the cell. The softest mode there has 61% of its kinetic energy on Se and 36% on Zn, and moves the atoms mostly along c. Zn moves furthest."]}, "run_times": {"this_property": ["r²SCAN single point (16 atoms, 64 k-points): 47 s on 4 vCPUs (AMD EPYC).", "r²SCAN single point, 108 runs: from 13 s (16 atoms, 64 k-points) to 89 s (32 atoms, 32 k-points) on 16 vCPUs, summing to 53 min.", "r²SCAN DFPT permittivity and Born charges with their ground state (16 atoms, 36 k-points, further k-points of its own for the field's response): 31 s on 16 vCPUs (AMD EPYC).", "phonopy, phonon spectrum and thermal properties from given force constants (16 atoms): 4 s on 4 vCPUs (Intel Xeon).", "phonopy, phonon density of states from given force constants (16 atoms): 2 s on 4 vCPUs (Intel Xeon).", "phonopy, phonon dispersion from given force constants (16 atoms): 1 s on 4 vCPUs (Intel Xeon).", "Together these used 14 vCPU-hours."]}}